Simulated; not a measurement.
{"formula": "CsRb2Sb2Cl9", "space_group": "P-3m1", "property": "refractive index and optical absorption", "method": {"name": "r²SCAN+rVV10 by independent particles, moved to HSE06's gap, without excitons, local fields, phonons or spin–orbit coupling", "program": "dft", "known_error": "In our tests on 54 crystals with direct gaps over 1.2 eV, it missed the refractive index measured below the gap by 3% on average, while Abbe numbers were about a quarter too high, and absorption near the edge was often only half the measured."}, "notes": ["If p, d or f levels of Sb form a band edge, spin–orbit coupling mixes them, which can shrink the spread between polarisations.", "The onsets share the error of HSE06's gap. In our tests on 31 oxides and halides of Zn, Cd, Ga, In, Ge, Sn or Sb, HSE06's gap was nearly always narrower than the measured one, by 0.55 eV on average.", "The remaining notes are on the crystal's structure and ground state.", "The gap of a halide in r²SCAN+rVV10 is typically 25 to 35% too narrow, by our tests.", "With spin–orbit coupling a gap in r²SCAN+rVV10 is usually too narrow, so it needn't be nearer the real one than the gap without."], "caution": "Some of these results are doubtful; see the notes after them.", "structure": {"cell": {"a": 7.435, "c": 9.109}, "sites": [["Cs", "1a", 0, 0, 0], ["Rb", "2d", "1/3", "2/3", 0.3341], ["Sb", "2d", "1/3", "2/3", 0.8064], ["Cl", "3e", 0.5, 0, 0], ["Cl", "6i", 0.1707, 0.8293, 0.6557]], "relaxed_in": "r²SCAN+rVV10", "starting_structure": "a calculated one, made by putting other elements into a structure from the Materials Project or the Crystallography Open Database and relaxing it with the learned potential PET-OMat"}, "values": {"refractive_index_at_long_wavelengths": 1.99, "electronic_permittivity": 3.97, "refractive_index_at_589_nm": 2.13, "refractive_index_at_589_nm_by_polarisation": {"across c": 2.13, "along c": 2.12}, "birefringence_at_long_wavelengths": 0.005, "birefringence_at_589_nm": 0.006, "abbe_number": 8.1, "onset_of_direct_absorption_at_1_per_μm_eV": 2.97, "onset_above_band_gap_eV": 0.16, "onset_of_direct_absorption_at_10_per_μm_eV": 3.2, "direct_absorption_at_589_nm_per_μm": 0, "efficiency_of_an_ideal_solar_cell_0.5_μm_thick_by_direct_absorption_percent": 4.6}, "ground_state": {"method": "r²SCAN+rVV10", "program": "dft", "energy_above_hull_meV_per_atom": 7, "magnetic_order": "none"}, "notes_on_the_results": {"notes": ["Every transition is moved up by 0.46 eV, which makes the least direct gap 2.93 eV, as in HSE06. The band gap in HSE06 is 2.81 eV, and without phonons nothing is absorbed between the two.", "The transition across r²SCAN+rVV10's least direct gap, at Γ, is allowed: its Kane energy 2|p|²/m is 2.27 eV, as a mean over polarisations (0.00 across c and 6.8 along c).", "Some polarisation reaches 1 per μm at 2.93 eV, and at 3.13 eV all of them do, a spread of 0.20 eV. By axis, it is first reached at 3.13 eV across c and 2.93 eV along c.", "Up to 10 eV, the mean ε₂, smoothed by 0.1 eV, has peaks of 4.3 at 3.9 eV, 2.1 at 5.0 eV, 4.3 at 6.4 eV and 4.0 at 9.6 eV.", "Sunlight (AM1.5G) offers 3.0 mA/cm² above the band gap of 2.81 eV, of which a film 500 nm thick on a mirror, with no reflection at its front, absorbs 2.0 by direct transitions. With only the radiative loss of a perfect absorber with that gap, a film's efficiency would be 4.6%.", "Spin–orbit coupling, which is left out, narrows the least direct gap by 0.19 eV, and may move the onsets by as much. The Abbe number would be lower, with the edge so near to blue light."]}, "run_times": {"this_property": ["HSE06 single point with band energies (14 atoms, 18 k-points, bands at 3 k-points): 37 s on 16 vCPUs (Intel Xeon).", "r²SCAN+rVV10 single point with independent-particle optics (14 atoms, 36 k-points, 136 bands, k·p interpolation between the k-points): 29 s on 4 vCPUs (AMD EPYC).", "r²SCAN+rVV10 single point with independent-particle optics (14 atoms, 36 k-points, 1 k-point for the optics, 28 empty bands): 19 s on 4 vCPUs (AMD EPYC).", "Together these used 13 vCPU-minutes."]}}